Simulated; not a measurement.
{"formula": "TiFeCo2Ir2Al2", "space_group": "P-4m2", "property": "magnetic ground state among collinear orders", "method": {"name": "r²SCAN", "program": "dft", "known_error": "On metals of V to Ni other than oxides and halides in our tests, it told rightly whether a magnet has a net moment or is an antiferromagnet in 82 of 96, made strong magnets' net moments 14% too large on average, and gave moments to 13 of 22 that have no magnetic order. Its competing phases and elements may have used any of our builds. Put on one zero, their energies agreed within 0.13 meV per atom in nine of ten, but about one magnetic run in fifty ended in another state."}, "notes": ["The moments are spins alone, and a site's is that within a sphere whose radius is about 0.4 of its atom's shortest bond.", "A label such as Al1 counts that element's sites, in the structure's order.", "The values with spin–orbit coupling rest on a further run, with no atom moved and the spins started along c. All the others leave it out.", "The polarisation is averaged over about 0.1 eV.", "r²SCAN puts the magnetic metals Cr, Fe and Co too low in energy beside many of their compounds, so one that has been made can seem unstable, most of all where that element is among its competing phases.", "r²SCAN can give a metal moments that are too large, or that the real one lacks, and can choose the wrong order."], "caution": "Some of these results are doubtful; see the notes after them.", "structure": {"cell": {"a": 4.206, "c": 5.913}, "sites": [["Ti", "1a", 0, 0, 0], ["Fe", "1c", 0.5, 0.5, 0.5], ["Co", "2g", 0, 0.5, 0.2607], ["Ir", "2g", 0, 0.5, 0.7496], ["Al", "1b", 0.5, 0.5, 0], ["Al", "1d", 0, 0, 0.5]], "relaxed_in": "r²SCAN", "starting_structure": "a calculated one from the Open Quantum Materials Database"}, "values": {"magnetic_order": "ferromagnetic", "kind_of_order_is_decided_in_this_method": true, "net_moment_μB_per_formula_unit": 6.0, "magnetisation_T": 0.67, "site_moments_μB": {"Ti": -0.18, "Fe": 3.21, "Co": 1.52, "Ir": 0.24, "Al1": -0.03, "Al2": -0.04}, "spin_polarisation_at_fermi_level_percent": 100, "whole_band_gap_of_the_insulating_spin_eV": 0.7, "with_spin_orbit": {"sizes_of_spin_moments_μB": {"Ti": 0.17, "Fe": 3.2, "Co": 1.52, "Ir": 0.23}, "net_spin_moment_μB_per_formula_unit": 6.0}, "without_it_on_the_same_k_points": {"sizes_of_spin_moments_μB": {"Ti": 0.17, "Fe": 3.2, "Co": 1.52, "Ir": 0.24}, "net_spin_moment_μB_per_formula_unit": 6.0}, "list_of_orders": [{"order": "parallel spins", "energy_meV_per_magnetic_atom": 0}, {"order": "spins opposed in none of the Co–Fe pairs at 2.53 Å, all of the Co–Co pairs at 4.28 Å and none of the Co–Fe pairs at 4.91 Å", "energy_meV_per_magnetic_atom": 30}, {"order": "spins opposed in 1/4 of the Co–Fe pairs at 2.53 Å, half of the Co–Co pairs at 4.28 Å and half of the Co–Fe pairs at 4.91 Å", "energy_meV_per_magnetic_atom": 152}, {"order": "spins opposed in all of the Co–Fe pairs at 2.53 Å, all of the Co–Co pairs at 4.28 Å and all of the Co–Fe pairs at 4.91 Å (1.2 μB on Co)", "energy_meV_per_magnetic_atom": 321}]}, "ground_state": {"method": "r²SCAN", "program": "dft", "energy_above_hull_meV_per_atom": 38}, "notes_on_the_results": {"notes": ["By their coarse meshes of k-points, the list's energies can be several meV off.", "This is the lowest state found from 11 collinear starts. The list's distances and energies, per Fe or Co atom, are from rougher runs with fewer k-points, on the structure relaxed from parallel spins. With the two compared states relaxed and with the full k-points, the best other state lies 27 meV per Fe or Co atom higher. The list leaves out further states, from +155 up.", "It is a half-metal, with its gap in the minority spin."]}}